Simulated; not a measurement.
{"property": "capture of carriers at a defect's level", "host": "anatase TiO₂", "formula": "TiO2", "space_group": "I4_1/amd", "defect": "Cr on a site of Ti", "symbol": "Cr_Ti", "level": "(+2/+1)", "series": ["Capture at the levels of Cr_Ti in anatase TiO₂", "Capture at the (+2/+1) level of Cr_Ti in anatase TiO₂, alone and with a neighbouring defect", "Capture at the (+2/+1) level of defects on a site of Ti in anatase TiO₂", "Capture at the (+2/+1) level of Cr on a cation's site, in several hosts"], "method": "Every value is calculated by DFT, and not measured, in our plane-wave PAW DFT code. Each is under its method's name: the screened hybrid HSE06; DD-r²SCAN, which is r²SCAN with a share of 1/ε∞ = 0.166 of unscreened exact exchange; the middle-range hybrid HISS; or plain r²SCAN, whose gap is too narrow. The cell has 162 sites, on r²SCAN's lattice, with one mean-value k-point and smooth cutoffs centred on 510 eV (HSE06 and HISS) and 540 eV (DD-r²SCAN and r²SCAN). Each charge's start came from a search of many sites, shapes and spins in r²SCAN and HSE06. HSE06 relaxed those starts. To find two states that a downhill path joins, one charge's structure is then given the other charge and relaxed. Each method relaxed both states at those spins, and followed each along the line through the minima, with closed shells kept unpolarised. Lower electronic states were searched for at both minima's structures, and not at the other points. The points take a looser SCF tolerance than the default, which moved a test's energy by under 0.2 meV. Where the carrier leaves its orbital on the defect, the difference of the two curves is extended as a straight line. Levels have Kumagai and Oba's correction (Phys. Rev. B 89, 195205), and count from that method's own band edges. The ions beyond the cell are added, as a second vibration that a point charge displaces, to the relaxation energies, Huang–Rhys factors, light, barriers and cross-sections. Cross-sections follow Alkauskas, Yan and Van de Walle (Phys. Rev. B 90, 075202), on each method's anharmonic curves. All take HSE06's electron–phonon coupling with the bands within 26 meV of the edge, uncorrected for the cell's charge, and a point charge's Sommerfeld factor at HSE06's harmonic mean mass. That analysis is by our own code. There is no spin–orbit coupling, dispersion term, vibrational entropy or narrowing of the gap by vibrations.", "lab_check": {"result": "This kind missed most of the marks that were set before it was compared with measurements. Only its levels passed. The figures are HSE06's, mostly for Si, Ge and GaN, and no gate oxide or silicon nitride was checked.", "levels": "Passed in HSE06 and DD-r²SCAN, and missed in the other two. 55 of 57 were found, and missed by 0.13 eV on average (10% of the gap), and by up to 0.67. DD-r²SCAN's missed by 0.13, HISS's by 0.18 and r²SCAN's by 0.28. Differences within a host missed by 0.14 eV, which is 90% of their mean size, though those over 0.2 eV had the right sign in 93% of pairs. The only three in oxides (Ga₂O₃ and ZnO) were all about 0.4 eV too shallow (34 to 71% of their depth). HSE06's gaps of GaN and AlN are 8% too narrow, and the other hybrids' 5 to 16% too wide. Oxides' gaps may be further off.", "relaxation_energies": "Missed. 20 were too large by 0.17 eV on average (53% of the measured mean), as an offset and not a factor, and the other hybrids' were larger still. In GaN about 0.07 eV of that comes from how the measured ones are defined. Changes within a host were good to 28%, and those over 0.1 eV had the right sign in 96% of pairs. Ten phonon energies were 37% too low, largely as they leave out the ions beyond the cell.", "light": "Missed. All 16 energies were too low, by 0.45 eV on average (17%; DD-r²SCAN's missed by 12% and HISS's by 11%) and by up to 1.3 in ZnO, though changes over 0.2 eV within a host all had the right sign. Ten widths in GaN were within 11% on average, but their order was unreliable.", "cross_sections": "Missed badly. 30 of 44 got a value. The 16 that release under three times their relaxation energy were off by a median factor of 10, and by up to 10⁵. The other 14 were off by a median factor of about 6,000, and by up to 10¹⁰ or more, nearly all too low, as were all 7 at attractive centres.", "barriers": "Missed. The cross-sections' own had a value for only 11, which missed by 0.02 eV on average, or as much as their size. Of the 16 classical barriers on the curves, 8 were under 0.1 eV, and the rest were 0.12 to 2.3 eV. So a high barrier or a small cross-section here doesn't show that the real capture is slow."}, "known_error": "A random sample, of 69 levels of 25 defects, was repeated in HSE06 in a cell about twice as large, at one k-point. In gaps over 2 eV the levels moved by 0.3% of the gap on average, the relaxation energies by 1.5% of their mean and the barriers by 5% of theirs. In narrower gaps those were 1.3%, 7% and 27%, the last mostly in a few cases. Cross-sections typically moved under twofold, but at worst by over 10⁵ (in Ge). By the later, fuller set of those repeats, about one in nine distances between the minima, and one in seven Huang–Rhys factors, moved by 10% or more. Searching 26 crossings in all coordinates changed their barriers by about 20% of their mean, and lowered 5 by over 0.1 eV. In a small cell, VASP's HSE06 repeated 172 sums of the two relaxation energies to 0.3% of their mean in the wider gaps, and to 0.5% in the narrower. In one more it ended in another electronic state, and was 55% higher. A barrier that rests on an extended curve is rough. Searching 47 defects again, with three times the random moves, found a state that was over 0.1 eV lower at 5 of their 154 stable charges (3%), all in oxides.", "definitions": "Q is the mass-weighted distance along the straight line from the higher charge's minimum (x = 0) to the lower's (x = 1). A charge's relaxation energy is its energy at the other's structure above its own minimum. Its phonon energy is from the cell's curvature along Q about that minimum, and its Huang–Rhys factor counts the phonons in its relaxation. A barrier on the curves is the least classical energy at which the two states meet, with the carrier at its band's edge. Tunnelling or a crossing off the line can make a real activation energy far lower, and a repulsive centre's field adds to it. Marcus's is (released − λ)²/4λ, for the mean relaxation energy λ, where the two are within twofold. A capture is inverted if it releases more than the final charge's relaxation energy. Light's energies are vertical ones, between the level and that band's edge. They're given where they lie in the gap and both charges keep the carrier on the defect, and don't show that it glows. A width is at half height, for a Gaussian. It takes one vibration along the line for all those in the cell, and so is narrower than they would give wherever soft and stiff ones both take part. A cross-section is for direct capture by many phonons alone, into one final structure, and is the coefficient over √(3kT/m), with the density-of-states mass. It leaves out capture through excited or hydrogen-like states, other vibrations, Auger capture and light, so a real one can be far larger. The carrier is taken to be in its band, though many oxides trap holes by themselves. A host's atom between the sites, with an empty site beside it, has sometimes just swung aside by about 1 Å, with its bonds whole. A small v is a vacancy.", "notes_with_values_in_HSE06_unless_they_name_another_method": ["In this host HSE06 traps a hole with no defect, about 0.51 eV from its band's edge. So a defect binds one only by as much as its level is deeper than that.", "Some of these results are doubtful; see the notes after them."], "band_gap_eV": {"HSE06": 3.68, "DD-r²SCAN": 3.97, "HISS": 4.47, "r²SCAN": 2.52}, "level_above_valence_band_eV": {"HSE06": 0.72, "DD-r²SCAN": 0.92, "HISS": 1.28, "r²SCAN": 0.04}, "distance_between_the_minima_u½Å": {"HSE06": 2.33, "DD-r²SCAN": 2.32, "HISS": 2.43, "r²SCAN": 1.94}, "longest_move_of_an_atom_Å": {"HSE06": 0.21, "DD-r²SCAN": 0.2, "HISS": 0.21, "r²SCAN": 0.16}, "part_of_each_relaxation_energy_from_ions_beyond_the_cell_eV": 0.24, "states": [{"charge": 2, "net_spin_μB": 2, "structure_in_HSE06": "One Cr lies on a 6-fold site of Ti, with 6 O at 1.61 to 2.06 Å.", "relaxation_is_a_rough_one_from_an_extended_curve_in": "HSE06, DD-r²SCAN and r²SCAN", "relaxation_energy_eV": {"HSE06": 1.14, "DD-r²SCAN": 1.18, "HISS": 1.47, "r²SCAN": 0.72}, "phonon_energy_meV": {"HSE06": 39, "DD-r²SCAN": 39, "HISS": 42, "r²SCAN": 35}, "Huang_Rhys_factor": {"HSE06": 26.0, "DD-r²SCAN": 26.0, "HISS": 32.0, "r²SCAN": 16.0}}, {"charge": 1, "net_spin_μB": 1, "structure_in_HSE06": "One Cr lies on a 6-fold site of Ti, with 6 O at 1.62 to 2.07 Å.", "relaxation_energy_eV": {"HSE06": 1.36, "DD-r²SCAN": 1.36, "HISS": 1.56, "r²SCAN": 1.05}, "phonon_energy_meV": {"HSE06": 46, "DD-r²SCAN": 46, "HISS": 48, "r²SCAN": 45}, "Huang_Rhys_factor": {"HSE06": 27.0, "DD-r²SCAN": 27.0, "HISS": 30.0, "r²SCAN": 20.0}}], "electron_capture": {"reaction": "Cr_Ti(+2) + e⁻ → Cr_Ti(+1)", "centre": "attractive", "energy_released_eV": {"HSE06": 2.95, "DD-r²SCAN": 3.05, "HISS": 3.19, "r²SCAN": 2.49}, "barrier_rests_on_an_extended_curve_in": "HSE06, DD-r²SCAN, HISS and r²SCAN", "Marcus's_barrier_eV": {"HSE06": 0.58, "DD-r²SCAN": 0.62, "HISS": 0.47, "r²SCAN": 0.73}, "emitted_light_eV": {"HSE06": 1.59, "DD-r²SCAN": 1.68, "HISS": 1.63, "r²SCAN": 1.44}, "its_width_at_0_K_eV": {"HSE06": 0.6, "DD-r²SCAN": 0.61, "HISS": 0.64, "r²SCAN": 0.58}, "doubts_on_the_cross_section": "An attractive centre often captures much faster through its hydrogen-like states.", "direct_multiphonon_cross_section_at_300_K_cm²": {"HSE06": 1.1e-19, "DD-r²SCAN": 3.6e-20, "HISS": 1.5e-19, "r²SCAN": 5e-19}, "its_range_among_the_hybrids_in_decades": 0.6, "in_HSE06": {"coupling_eV_per_u½Å": 0.04, "coupling_taken_at": "Cr_Ti(+2)", "Sommerfeld_factor_at_300_K": 5.4, "coefficient_at_300_K_cm³_per_s": 1.4e-12, "cross_section_cm²": {"150 K": 3e-20, "450 K": 5.4e-19}, "its_activation_energy_near_300_K_eV": 0.09}}, "hole_capture": {"reaction": "Cr_Ti(+1) + h⁺ → Cr_Ti(+2)", "centre": "repulsive", "energy_released_eV": {"HSE06": 0.72, "DD-r²SCAN": 0.92, "HISS": 1.28, "r²SCAN": 0.04}, "barrier_rests_on_an_extended_curve_in": "HSE06, DD-r²SCAN and r²SCAN", "barrier_on_the_curves_eV": {"HSE06": 0.05, "DD-r²SCAN": 0.02, "HISS": 0.01}, "Marcus's_barrier_eV": {"HSE06": 0.06, "DD-r²SCAN": 0.02, "HISS": 0.01, "r²SCAN": 0.2}, "absorbed_light_that_frees_the_carrier_eV": {"HSE06": 2.08, "DD-r²SCAN": 2.29, "HISS": 2.83, "r²SCAN": 1.08}, "direct_multiphonon_cross_section_at_300_K_cm²": {"HSE06": 3.8e-16, "DD-r²SCAN": 1e-15, "HISS": 1.4e-15, "r²SCAN": 1.5e-18}, "its_range_among_the_hybrids_in_decades": 0.6, "in_HSE06": {"coupling_eV_per_u½Å": 0.029, "coupling_taken_at": "Cr_Ti(+2)", "Sommerfeld_factor_at_300_K": 0.14, "coefficient_at_300_K_cm³_per_s": 3.6e-09, "cross_section_cm²": {"150 K": 2.1e-16, "450 K": 5.1e-16}, "its_activation_energy_near_300_K_eV": 0.02}}, "agreement_between_methods": {"the_level_lies": {"in the gap's lower half": "HSE06, DD-r²SCAN, HISS and r²SCAN"}, "the_lower_barrier_on_the_curves_is": {"the hole's": "HSE06, DD-r²SCAN, HISS and r²SCAN"}, "the_electron's_capture_is": {"inverted": "HSE06, DD-r²SCAN, HISS and r²SCAN"}, "the_hole's_capture_is": {"not inverted": "HSE06, DD-r²SCAN, HISS and r²SCAN"}, "range_of_λ_among_the_hybrids_as_percent_of_its_mean": 19}, "atoms_in_HSE06": {"orbital_that_takes_the_carrier": "By Löwdin's projections at x = 0.5 and one k-point, which can make like atoms differ, it has 66% on O5 (mostly p), 6% on O3 (mostly p) and 5% on O4 (mostly p), and 2% on the half of the atoms that is furthest from the defect.", "bonds_and_near_distances_that_change_most_Å_from_+2_to_+1": ["O5–Ti1 2.241 → 1.961", "Ti2–O5 2.130 → 1.925", "Ti2–O11 1.832 → 1.995", "Ti1–O9 1.880 → 2.006", "O10–Ti4 1.893 → 1.969", "O8–Ti3 2.033 → 1.964"], "columns": "atom | place at x = 0, in Å from the defect's middle | move to x = 1, in Å | moments at x = 0 and 1, in μB | Bader charges likewise", "nearest_atoms": ["Cr1 | 0.00 0.00 0.00 | -0.01 0.09 -0.02 | 1.05 1.11 | 2.27 2.28", "O1 | -0.01 -1.57 -0.35 | 0.00 0.07 0.02 | -0.13 -0.15 | -0.91 -0.89", "O2 | -0.01 0.15 1.77 | 0.00 0.10 -0.02 | -0.02 -0.02 | -1.08 -1.09", "O3 | 1.82 0.28 0.24 | 0.04 -0.03 0.02 | 0.08 0.02 | -1.15 -1.17", "O4 | -1.83 0.28 0.25 | -0.04 -0.03 0.01 | 0.07 0.02 | -1.15 -1.17", "O5 | -0.01 1.98 -0.38 | 0.00 0.03 -0.17 | 0.83 -0.01 | -0.74 -1.18", "O6 | -0.01 0.18 -2.05 | 0.00 -0.04 -0.04 | 0.03 0.02 | -1.19 -1.19", "Ti1 | -0.01 2.04 -2.62 | 0.00 -0.01 0.11 | 0.01 0.01 | 2.44 2.46", "Ti2 | 0.00 4.10 -0.13 | 0.00 -0.20 -0.03 | 0.00 0.00 | 2.44 2.45", "O7 | -1.88 3.92 0.26 | -0.01 0.04 0.00 | 0.03 0.00 | -1.22 -1.22", "O8 | -0.01 3.90 -2.06 | 0.00 0.03 -0.05 | 0.01 0.00 | -1.23 -1.22", "O9 | -0.01 2.06 -4.50 | 0.00 0.00 -0.02 | 0.00 0.00 | -1.20 -1.22", "O10 | -0.01 9.65 -0.58 | 0.00 0.00 0.00 | 0.00 0.00 | -1.22 -1.22", "O11 | -0.01 5.88 -0.56 | 0.00 -0.03 -0.01 | 0.00 0.00 | -1.21 -1.22", "Ti3 | -0.01 5.87 -2.56 | 0.00 -0.02 0.04 | 0.00 0.00 | 2.46 2.45", "Ti4 | -0.01 7.81 -0.16 | 0.00 -0.09 -0.02 | 0.00 0.00 | 2.46 2.45"]}, "curves_in_HSE06": {"columns": "x | Q in u½Å | the cell's energy in eV above its own minimum, of Cr_Ti(+2) | of Cr_Ti(+1). Brackets mark a point that the curve leaves out, as one charge's electrons are changing their state there or before it, and a dash one that wasn't obtained.", "points": ["-1.55 | -3.61 | 2.624 | (4.845)", "-1.16 | -2.70 | 1.416 | (3.493)", "-0.77 | -1.80 | 0.609 | (2.535)", "-0.38 | -0.89 | 0.145 | 2.005", "0.00 | 0.00 | 0.000 | 1.118", "0.25 | 0.58 | 0.060 | 0.659", "0.50 | 1.16 | 0.238 | 0.308", "0.75 | 1.75 | 0.514 | 0.081", "1.00 | 2.33 | (0.810) | 0.000", "1.33 | 3.10 | (0.983) | 0.167", "1.62 | 3.77 | – | 0.630", "1.90 | 4.42 | – | 1.433", "2.17 | 5.06 | – | 2.638"]}, "host_crystal": {"primitive_cell_Å": ["-3.7775 0.0000 0.0000", "0.0000 -3.7775 0.0000", "1.8888 1.8888 4.7904"], "supercell_matrix": [[2, -1, 2], [1, -2, -2], [4, 1, 1]], "nearest_image_Å": 12.8, "means_over_directions_in_r²SCAN": {"optical_permittivity": 6.02, "static_permittivity": 47.8, "mean_longitudinal_optical_phonon_meV": 100}, "masses_of_one_band_and_valley_in_HSE06": {"electron": {"density_of_states": 0.86, "harmonic_mean": 0.61}, "hole": {"density_of_states": 1.5, "harmonic_mean": 1.4}}}, "notes_on_the_results": {"notes_with_values_in_HSE06_unless_they_name_another_method": ["The search for starts, in HSE06 or r²SCAN, met a state well under its own lowest Cr_Ti(+2), at this charge or another, in which the host had rearranged further or another defect had formed. That state wasn't taken as a start.", "In the search for starts Cr_Ti(+2) had another spin within 0.1 eV, so its spin is undecided.", "In r²SCAN the search's lowest Cr_Ti(+2) had a net spin of 0 μB, but that method's values here are at HSE06's spin.", "In HSE06, DD-r²SCAN, HISS and r²SCAN Cr_Ti(+1) changes its electronic state on the way to the conduction band, probably as its remaining hole hops to the carrier's atom. Its curve is extended from before that change.", "With no defect, this host traps two holes in HSE06 as an O–O bond, and this level is little deeper than that, if at all. "]}, "run_times": ["HSE06 relaxation and search for lower electronic states in our DFT code, 3 runs (162 atoms): 29 to 50 s each on one H100.", "HSE06 in our DFT code: both charges' relaxations, the points of both curves, and the searches for lower electronic states (162 atoms): 334 s on one H100.", "HSE06 relaxation of the perfect supercell, and band edges in the primitive cell, in our DFT code (162 atoms): 15 s on one H100.", "HSE06 electron–phonon couplings with the band edges in our DFT code (162 atoms): 129 s on one H100.", "DD-r²SCAN in our DFT code: both charges' relaxations, the points of both curves, and the searches for lower electronic states (162 atoms): 353 s on one H100.", "DD-r²SCAN relaxation of the perfect supercell, and band edges in the primitive cell, in our DFT code (162 atoms): 18 s on one H100.", "HISS in our DFT code: both charges' relaxations, the points of both curves, and the searches for lower electronic states (162 atoms): 414 s on one H100.", "HISS relaxation of the perfect supercell, and band edges in the primitive cell, in our DFT code (162 atoms): 43 s on one H100.", "r²SCAN in our DFT code: both charges' relaxations, the points of both curves, and the searches for lower electronic states (162 atoms): 1,543 s on 32 vCPUs (Intel Xeon 6975P-C).", "r²SCAN relaxation of the perfect supercell, and band edges in the primitive cell, in our DFT code (162 atoms): 27 s on 32 vCPUs (AMD EPYC 9755)."]}